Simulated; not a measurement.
{"material": "amorphous SiO₂/largely crystalline HfO₂ with an oxide layer of 75% Sc and 25% Zr", "family": "dipole layers between amorphous silica and largely crystalline hafnia", "design": {"dopant": "Sc", "codopant": "Zr", "share": 25}, "added_cations_1e14_per_cm2": {"Sc": 5.44, "Zr": 1.81}, "method": "Learned potentials made this structure. NEP89 quenched the two films, and PET-MAD relaxed them, and then, with every mass set to 25 u, melted the middle of the stack at 5000 K, held it at 3200 K for 4.5 ps, cooled it to 1400 K in 9 ps and then to 100 K, and relaxed it. r²SCAN at 500 eV (PAW, Γ point, dipole correction) then relaxed it for up to 12 steps, towards 0.12 eV/Å. Atoms tagged 0 stayed where the potentials put them, and those tagged 2 moved as one body. The undoped stacks' and crystalline oxides' values were calculated beforehand in the DFT code, with the same PAW files. A threshold shift is the vacuum step of a blank, which is the same stack with a layer of HfO₂, less this stack's.", "check_against_measurements": "This method missed its check: for six elements, differences between mean shifts were 0.32 V off, where 0.25 was allowed and predicting no change gives 0.44. That supports a large change's direction, and not its size. The other quantities are unchecked. Measured with Sc alone, in other stacks: −0.05 V for a whole film of its oxide, with fixed charge taken out (Adachi et al., ECS Transactions 11(4), 157, 2007). No measured shift was compared for Zr.", "limits": "There is no silicon channel, gate metal or fixed charge, and the layer was put at the interface by hand. The potentials have no explicit long-range electrostatics. PET-MAD's energies favour large dipoles more than r²SCAN's do, so it probably exaggerates differences between layers. The slab's free faces can set its gap. The melt's height is fixed by an assumed volume for each oxide, which the added thickness mostly repeats.", "note": "This is one small glass. Its step scatters from glass to glass by 0.6 to 1.2 V, depending on the layer, so only the mean of many is a prediction. A state's shares are as the DFT code divides it among the atoms, and another division would give other shares.", "zero_of_the_shifts": "The blank only adds HfO₂ to HfO₂, which should shift nothing, yet its vacuum step lies 0.26 ± 0.05 V from that of the stack with no layer, for an unknown cause. So the zero of these shifts is unsure by about that much, and those from the blank were mostly more negative than the measured ones. This layer's mean shift is negative from the blank and positive from the stack with no layer, so the calculation doesn't show which way it moves a threshold.", "threshold_shift_of_all_cells_V": {"mean": -0.124, "standard_error": 0.065, "cells": 127, "mean_from_the_stack_with_no_layer": 0.14}, "r2SCAN": {"vacuum_step_hafnia_less_silica_eV": -2.98, "slab_gap_eV": 3.521, "highest_filled_state_shares": {"O": 0.95, "Si": 0.04, "Hf": 0.0, "Sc": 0.01, "Zr": 0.0}, "lowest_empty_state_shares": {"O": 0.38, "Si": 0.0, "Hf": 0.43, "Sc": 0.02, "Zr": 0.17}, "threshold_shift_V": 1.056, "largest_force_left_eV_per_angstrom": 0.066, "dopants": {"Sc": {"effective_coordination_number": 4.57, "oxygen_bond_angstrom": 2.039, "share_of_its_oxygens_on_Si": 0.42, "share_of_its_oxygens_on_Hf": 0.58}, "Zr": {"effective_coordination_number": 4.66, "oxygen_bond_angstrom": 2.045, "share_of_its_oxygens_on_Si": 0.3, "share_of_its_oxygens_on_Hf": 0.6}}, "Si_O_Si_bridges": 40, "oxygens_on_one_Si": 16, "O_O_bonds": 0}, "structure_from_the_learned_potentials": {"cell_angstrom": [10.5, 10.5, 28.0], "elements": "O O O O O Si O Si O O O O Si O Si O Si O Si O O O O Si O Si Si Si O Si O O O Si O Si Si O Si Si O O Si O O Si O Si O O O O O O O Si Si O O O O Si O O O O O O Si O O Si O O O O Hf O Hf Hf Hf Hf O O O O O O O Hf O O O O O O Hf O Hf Hf O O O O O O Hf O O O O Hf O Hf O O O Hf O Hf O O O O Hf O O O O O Hf Hf Hf O O Hf Hf O O Hf O Hf Hf Hf O O Sc O O O Sc Zr O Zr O Sc O Sc O O Sc O Sc O O", "tags": "111010001010100110011111111010010001111111010010001100111010000001000010112111222221212221211121221211112122112121212222221122122212111112112112111111111111111111111", "positions_angstrom": [[4.701, 1.308, 10.433], [2.154, 7.846, 9.787], [1.194, 2.784, 14.447], [7.817, 4.798, 7.816], [0.105, 4.059, 11.928], [1.522, 1.25, 6.065], [5.402, 3.393, 7.559], [4.64, 0.647, 6.196], [7.296, 8.212, 11.519], [2.52, 8.545, 5.245], [4.018, 4.669, 9.606], [1.077, 5.396, 6.546], [4.603, 0.216, 9.284], [9.558, 6.74, 7.777], [8.636, 4.002, 6.66], [9.243, 1.204, 8.963], [5.729, 8.248, 11.033], [3.071, 0.876, 5.951], [10.462, 2.067, 8.419], [5.19, 6.807, 10.574], [4.946, 8.886, 12.321], [7.852, 7.119, 9.404], [3.827, 2.71, 17.073], [9.171, 4.786, 11.68], [1.955, 5.77, 15.421], [1.091, 8.128, 11.032], [8.588, 8.092, 10.492], [1.106, 8.886, 5.963], [7.484, 1.067, 10.973], [4.436, 5.568, 5.564], [0.708, 10.421, 5.502], [0.723, 2.806, 9.658], [4.964, 9.688, 5.563], [10.241, 6.297, 6.358], [1.336, 2.779, 5.46], [9.9, 8.684, 15.884], [4.592, 5.337, 10.976], [10.102, 7.502, 10.728], [2.402, 2.168, 13.562], [8.938, 0.697, 10.469], [1.502, 7.405, 12.461], [9.106, 4.988, 10.054], [2.011, 4.146, 6.092], [10.016, 1.424, 11.474], [1.316, 8.785, 7.589], [4.153, 4.334, 8.044], [2.009, 2.342, 11.996], [5.995, 3.208, 6.035], [0.04, 7.7, 5.58], [4.352, 5.691, 7.185], [8.804, 6.041, 12.629], [8.997, 9.612, 10.215], [7.597, 3.036, 5.929], [9.241, 5.176, 5.691], [3.084, 10.176, 9.141], [0.596, 2.635, 11.265], [6.581, 3.714, 12.676], [9.753, 3.099, 7.401], [5.745, 4.294, 11.446], [5.626, 4.54, 5.17], [3.855, 8.33, 7.484], [4.02, 8.399, 5.854], [4.667, 7.1, 5.118], [5.421, 1.825, 5.431], [1.115, 1.322, 7.61], [5.552, 9.449, 9.904], [2.792, 3.655, 7.445], [5.012, 0.698, 7.781], [2.661, 8.774, 8.506], [3.067, 4.83, 5.05], [3.634, 5.529, 12.245], [8.626, 5.834, 8.746], [2.158, 0.203, 19.37], [3.682, 0.155, 17.409], [2.186, 1.952, 22.948], [5.62, 10.374, 19.169], [3.7, 9.348, 18.876], [0.538, 2.877, 17.087], [7.435, 8.349, 22.522], [2.184, 5.763, 21.426], [0.435, 8.35, 22.524], [0.435, 3.099, 22.524], [7.436, 6.876, 21.133], [9.34, 0.323, 19.301], [0.434, 9.601, 20.939], [0.323, 5.479, 17.417], [0.436, 1.628, 21.134], [5.686, 7.204, 22.948], [0.436, 4.351, 20.941], [5.739, 6.68, 17.238], [9.183, 9.643, 22.895], [7.411, 0.889, 17.674], [6.321, 4.642, 14.048], [9.252, 4.635, 15.046], [9.184, 1.952, 22.947], [2.16, 3.032, 19.097], [3.936, 8.349, 22.525], [7.434, 1.626, 21.133], [5.408, 1.252, 17.473], [5.684, 5.763, 21.426], [6.21, 2.195, 13.196], [2.773, 0.635, 13.867], [3.66, 3.135, 14.049], [6.982, 7.939, 18.045], [2.185, 7.202, 22.95], [5.713, 2.906, 18.831], [5.684, 0.514, 21.423], [9.185, 7.202, 22.949], [5.605, 5.517, 19.224], [2.371, 5.544, 19.04], [3.933, 4.349, 20.942], [0.397, 9.412, 18.79], [7.434, 9.6, 20.938], [0.529, 4.254, 15.544], [3.933, 9.599, 20.94], [0.511, 8.063, 17.009], [2.182, 9.644, 22.898], [2.184, 0.514, 21.424], [0.435, 6.877, 21.135], [9.185, 0.514, 21.422], [5.685, 1.953, 22.948], [5.684, 4.395, 22.9], [6.004, 7.266, 15.275], [4.272, 5.177, 16.906], [7.435, 3.098, 22.524], [3.935, 1.627, 21.135], [9.108, 5.408, 19.336], [3.934, 6.875, 21.137], [7.433, 4.35, 20.941], [2.182, 4.394, 22.901], [7.088, 1.134, 14.75], [9.185, 5.763, 21.425], [7.36, 4.146, 18.858], [3.304, 8.312, 14.389], [7.365, 5.356, 17.227], [2.12, 6.743, 17.414], [3.937, 4.085, 18.76], [9.184, 4.392, 22.897], [0.659, 0.32, 17.314], [9.403, 1.341, 17.211], [5.685, 9.644, 22.897], [0.318, 4.05, 18.836], [7.68, 9.648, 18.771], [3.935, 3.098, 22.525], [8.888, 1.56, 15.343], [9.022, 2.987, 18.554], [1.705, 9.489, 13.433], [5.7, 10.474, 15.795], [2.014, 8.163, 18.969], [8.942, 7.369, 15.699], [8.992, 6.756, 17.774], [5.235, 8.944, 14.428], [6.183, 2.559, 15.986], [4.825, 3.834, 15.388], [8.102, 3.652, 12.191], [2.711, 6.524, 13.613], [9.28, 8.225, 19.105], [8.047, 5.998, 14.43], [4.019, 7.76, 17.551], [1.169, 9.65, 11.542], [2.178, 1.538, 17.713], [8.997, 9.667, 16.862], [5.894, 0.553, 11.796], [6.763, 10.102, 13.56], [0.122, 9.273, 14.619]]}, "structure_after_r2SCAN": {"cell_angstrom": [10.5, 10.5, 28.0], "elements": "O O O O O Si O Si O O O O Si O Si O Si O Si O O O O Si O Si Si Si O Si O O O Si O Si Si O Si Si O O Si O O Si O Si O O O O O O O Si Si O O O O Si O O O O O O Si O O Si O O O O Hf O Hf Hf Hf Hf O O O O O O O Hf O O O O O O Hf O Hf Hf O O O O O O Hf O O O O Hf O Hf O O O Hf O Hf O O O O Hf O O O O O Hf Hf Hf O O Hf Hf O O Hf O Hf Hf Hf O O Sc O O O Sc Zr O Zr O Sc O Sc O O Sc O Sc O O", "tags": "111010001010100110011111111010010001111111010010001100111010000001000010112111222221212221211121221211112122112121212222221122122212111112112112111111111111111111111", "positions_angstrom": [[4.713, 1.273, 10.433], [2.188, 7.799, 9.756], [1.266, 2.668, 14.335], [7.817, 4.798, 7.816], [0.159, 4.043, 11.918], [1.522, 1.25, 6.065], [5.402, 3.393, 7.559], [4.64, 0.647, 6.196], [7.296, 8.204, 11.505], [2.52, 8.545, 5.245], [3.999, 4.64, 9.608], [1.077, 5.396, 6.546], [4.598, 0.206, 9.265], [9.558, 6.74, 7.777], [8.636, 4.002, 6.66], [9.271, 1.162, 8.947], [5.743, 8.205, 10.974], [3.071, 0.876, 5.951], [10.462, 2.067, 8.419], [5.244, 6.753, 10.516], [4.926, 8.802, 12.263], [7.858, 7.108, 9.419], [3.885, 2.606, 16.907], [9.214, 4.746, 11.632], [2.004, 5.656, 15.279], [1.116, 8.087, 10.975], [8.608, 8.073, 10.502], [1.106, 8.886, 5.963], [7.522, 1.075, 10.934], [4.436, 5.568, 5.564], [0.708, 10.421, 5.502], [0.713, 2.83, 9.638], [4.964, 9.688, 5.563], [10.241, 6.297, 6.358], [1.336, 2.779, 5.46], [9.954, 8.586, 15.717], [4.661, 5.286, 10.932], [10.121, 7.472, 10.708], [2.477, 2.079, 13.439], [8.976, 0.68, 10.457], [1.563, 7.364, 12.389], [9.146, 4.965, 10.021], [2.011, 4.146, 6.092], [10.062, 1.403, 11.457], [1.316, 8.785, 7.589], [4.153, 4.334, 8.044], [2.07, 2.292, 11.888], [5.995, 3.208, 6.035], [0.04, 7.7, 5.58], [4.352, 5.691, 7.185], [8.806, 6.009, 12.553], [9.025, 9.59, 10.247], [7.597, 3.036, 5.929], [9.241, 5.176, 5.691], [3.08, 10.167, 9.158], [0.63, 2.62, 11.233], [6.64, 3.631, 12.571], [9.753, 3.099, 7.401], [5.832, 4.235, 11.338], [5.626, 4.54, 5.17], [3.855, 8.33, 7.484], [4.02, 8.399, 5.854], [4.667, 7.1, 5.118], [5.421, 1.825, 5.431], [1.115, 1.322, 7.61], [5.562, 9.426, 9.871], [2.792, 3.655, 7.445], [5.012, 0.698, 7.781], [2.661, 8.774, 8.506], [3.067, 4.83, 5.05], [3.759, 5.466, 12.242], [8.626, 5.834, 8.746], [2.21, 0.081, 19.186], [3.728, 0.043, 17.225], [2.242, 1.8, 22.761], [5.673, 10.245, 18.992], [3.754, 9.236, 18.685], [0.58, 2.777, 16.923], [7.492, 8.198, 22.334], [2.24, 5.611, 21.239], [0.492, 8.199, 22.336], [0.492, 2.947, 22.336], [7.492, 6.725, 20.946], [9.402, 0.195, 19.123], [0.491, 9.449, 20.752], [0.381, 5.381, 17.256], [0.492, 1.476, 20.946], [5.743, 7.053, 22.76], [0.492, 4.199, 20.753], [5.796, 6.556, 17.089], [9.24, 9.492, 22.707], [7.47, 0.795, 17.513], [6.363, 4.555, 13.94], [9.287, 4.537, 14.911], [9.241, 1.8, 22.76], [2.215, 2.904, 18.918], [3.992, 8.198, 22.337], [7.491, 1.475, 20.946], [5.462, 1.142, 17.307], [5.741, 5.611, 21.238], [6.256, 2.123, 13.104], [2.875, 0.558, 13.751], [3.729, 3.047, 13.902], [7.049, 7.813, 17.878], [2.241, 7.051, 22.762], [5.763, 2.794, 18.674], [5.741, 0.362, 21.236], [9.242, 7.051, 22.761], [5.669, 5.396, 19.055], [2.412, 5.418, 18.882], [3.99, 4.197, 20.755], [0.458, 9.29, 18.6], [7.491, 9.448, 20.75], [0.565, 4.155, 15.377], [3.99, 9.448, 20.753], [0.589, 7.972, 16.811], [2.239, 9.493, 22.71], [2.241, 0.362, 21.237], [0.492, 6.726, 20.947], [9.242, 0.363, 21.235], [5.741, 1.802, 22.761], [5.741, 4.243, 22.712], [6.063, 7.151, 15.141], [4.299, 5.083, 16.758], [7.491, 2.947, 22.336], [3.992, 1.475, 20.947], [9.152, 5.279, 19.157], [3.991, 6.724, 20.95], [7.489, 4.198, 20.753], [2.238, 4.242, 22.713], [7.161, 1.049, 14.623], [9.242, 5.612, 21.237], [7.417, 4.011, 18.67], [3.34, 8.236, 14.371], [7.413, 5.228, 17.04], [2.184, 6.628, 17.242], [3.984, 3.961, 18.584], [9.241, 4.241, 22.71], [0.718, 0.208, 17.134], [9.465, 1.237, 17.046], [5.742, 9.493, 22.709], [0.379, 3.941, 18.65], [7.739, 9.53, 18.578], [3.992, 2.947, 22.337], [8.965, 1.479, 15.19], [9.076, 2.869, 18.396], [1.774, 9.422, 13.341], [5.774, 10.363, 15.68], [2.072, 8.042, 18.787], [8.995, 7.272, 15.56], [9.039, 6.637, 17.602], [5.28, 8.85, 14.333], [6.235, 2.458, 15.849], [4.881, 3.744, 15.236], [8.173, 3.589, 12.139], [2.771, 6.471, 13.533], [9.343, 8.099, 18.921], [8.045, 5.904, 14.34], [4.091, 7.65, 17.401], [1.202, 9.608, 11.48], [2.228, 1.43, 17.511], [9.047, 9.564, 16.701], [5.939, 0.471, 11.713], [6.803, 10.017, 13.46], [0.127, 9.21, 14.447]]}, "run_times": ["melt and quench of 2 cells with the learned potential PET-MAD, 64 runs (165 atoms): 1,986 to 4,777 s each on 4 vCPUs (AMD EPYC, Intel Xeon).", "r²SCAN relaxation, 128 runs (165 atoms): 116 to 967 s each on 16 vCPUs (AMD EPYC, Intel Xeon).", "HSE06 single point, 4 runs (165 atoms): 430 to 681 s each on 16 vCPUs (AMD EPYC)."]}